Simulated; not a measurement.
{"formula": "Ba4In3", "space_group": "C2/c", "property": "relaxed structure and formation energy", "method": {"name": "r²SCAN", "program": "dft", "known_error": "On alloys and other crystals with few anions or none in our tests, it missed measured formation enthalpies by 0.05 eV per atom and volumes by 1.5% on average. Its competing phases and elements may have used any of our builds. Put on one zero, their energies agreed within 0.13 meV per atom in nine of ten, but about one magnetic run in fifty ended in another state."}, "notes": ["A learned potential took the relaxation's first steps, and DFT finished it. No distortion of lower symmetry was looked for, except any that an order of spins or orbitals brings, so the crystal may be unstable against one.", "The hull is built from a list of measured and predicted phases of these elements, in the same method. Most of those were relaxed by a learned potential and then loosely by DFT, which in a few left the potential's cell as it was.", "The states at the Fermi level are averaged over about 0.1 eV.", "A label such as Ba1 counts that element's sites, in the structure's order.", "The formation energy is relative to bcc Ba and tetragonal In."], "structure": {"cell": {"a": 12.069, "b": 7.224, "c": 13.595, "beta": 107.53}, "sites": [["Ba", "8f", 0.0197, 0.2427, 0.0042], ["Ba", "8f", 0.193, 0.421, 0.8069], ["In", "4e", 0, 0.0294, 0.25], ["In", "8f", 0.2273, 0.0702, 0.4278]], "relaxed_in": "r²SCAN", "before_relaxation": {"source": "a calculated one from the Open Quantum Materials Database", "space_group": "C2/c", "cell": {"a": 12.035, "b": 7.238, "c": 13.606, "beta": 107.29}, "sites": [["Ba", "8f", 0.0235, 0.2432, 0.0083], ["Ba", "8f", 0.1862, 0.4321, 0.8039], ["In", "4e", 0, 0.0303, 0.25], ["In", "8f", 0.2284, 0.068, 0.4284]]}}, "values": {"formation_energy_eV_per_atom": -0.43, "energy_above_hull_meV_per_atom": 89, "cohesive_energy_eV_per_atom": 2.62, "band_gap_eV": 0.0, "states_at_fermi_level_per_eV_per_atom": 0.84, "unenhanced_sommerfeld_coefficient_mJ_per_K2_per_mol_of_atoms": 1.99, "density_g_per_cm3": 5.25, "volume_Å3_per_atom": 40.36, "magnetic_order": "none", "dimensions_of_bonding": 3, "is_polar": false, "nearest_neighbours_Å": {"In–In": 3.08, "Ba–Ba": 3.54, "Ba–In": 3.6}, "neighbours": {"Ba1": "5 Ba at 3.54 to 4.43 Å and 6 In at 3.60 to 3.92 Å", "Ba2": "6 In at 3.60 to 4.02 Å and 6 Ba at 3.83 to 4.44 Å", "In1": "2 In at 3.08 Å (169° apart) and 8 Ba at 3.75 to 4.02 Å", "In2": "2 In at 3.08 and 3.20 Å (120° apart) and 8 Ba at 3.60 to 4.00 Å"}, "lowest_mixture_of_other_formulas": [{"formula": "BaIn", "space_group": "Cmcm", "share_of_atoms": 0.672, "formation_energy_eV_per_atom": -0.579, "structure_is_from": "the Materials Project"}, {"formula": "Ba28In11", "space_group": "Imm2", "share_of_atoms": 0.328, "formation_energy_eV_per_atom": -0.395, "structure_is_by_analogy": true}], "energy_above_that_mixture_meV_per_atom": 89}, "notes_on_the_results": {"notes": ["Another structure of this formula, one from Alexandria in space group R-3, lies 23 meV per atom below the crystal. That structure has a formation energy of −0.453 eV per atom and 40.6 Å³ per atom, and is listed with 14 atoms in its primitive cell. On its own mesh of k-points, that structure's gap is zero in r²SCAN.", "No lower state came from starting with parallel or opposed spins. The first, coarse run had moments, which died in the relaxation."]}, "run_times": {"relaxation_and_ground_state": ["The learned potential PET-MAD, first guess at the structure, which DFT may not use (14 atoms): 15 s on 4 vCPUs (AMD EPYC).", "r²SCAN single point, 2 runs (14 atoms): 20 s (64 k-points, light settings) and 75 s (24 k-points, spin-polarised) on 4 vCPUs (Intel Xeon).", "r²SCAN single point, 9 runs (spin-polarised, light settings): from 14 s (28 atoms, 32 k-points) to 59 s (14 atoms, 64 k-points) on 16 vCPUs, summing to 5.2 min.", "r²SCAN relaxation, 2 runs (14 atoms): 40 s (192 k-points, 4 steps) and 1.8 min (72 k-points, spin-polarised, 6 steps) on 16 vCPUs (Intel Xeon).", "r²SCAN single point with band energies (14 atoms, 96 k-points, bands at 131 k-points): 34 s on 16 vCPUs (Intel Xeon).", "Together these used 2.3 vCPU-hours."]}}